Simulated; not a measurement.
{"formula": "Sr(NO3)2", "space_group": "Pa-3", "property": "the elastic constants, and the bulk, shear and Young's moduli", "method": {"name": "small strains, starting from the crystal as relaxed in PBE", "program": "our DFT code", "run_in": "PBE", "as_run": ["Our DFT code strained the relaxed crystal, in PBE."], "in_general": "The cell is strained slightly along each independent direction, its atoms are relaxed, and the elastic constants are read from the stresses, in the ground state's own method and magnetic order. The moduli are Hill's means for a dense polycrystal at 0 K. They say how a perfect crystal gives at first, and nothing of when it yields or breaks. Our DFT code, VASP or ABINIT gives the forces and stresses, and our own scripts fit the constants to them. Outside our DFT code they also relax the atoms, and they correct VASP's stress for its cutoff."}, "notes": ["Our DFT code strained the relaxed crystal, in PBE."], "structure": {"cell": {"a": 7.924}, "sites": [["Sr", "4a", 0, 0, 0], ["N", "8c", 0.3418, 0.3418, 0.3418], ["O", "24d", 0.0285, 0.7301, 0.7837]], "relaxed_in": "PBE", "starting_structure": "a measured one from the Crystallography Open Database"}, "values": {"bulk_modulus_in_GPa": 29, "shear_modulus_in_GPa": 10, "Young's_modulus_in_GPa": 28}, "notes_on_the_results": {"notes": ["Elastic constants in GPa (atoms relaxed under strains of about 1%): C₁₁ = 38.1, C₁₂ = 24.3, C₄₄ = 13.9.", "A polycrystal, by Hill's mean: bulk modulus 28.9 GPa, shear modulus 10.5 GPa, Young's modulus 28.0 GPa, Poisson's ratio 0.34."]}, "run_times": {"this_calculation": ["Our DFT code, PBE relaxation in a fixed cell for the elastic constants, 3 runs (36 atoms, 54 k-points): from 4 s (1 step) to 70 s (6 steps) on 16 vCPUs, summing to 1.9 min."]}}